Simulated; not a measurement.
{"material": "amorphous Tm₀.₉Mg₀.₁O₁.₄₅ on 4H-SiC", "family": "amorphous insulators on GaN and silicon carbide", "design": {"channel": "4H-SiC", "host": "Tm", "guest": "Mg", "share": 0.1, "nitrogen": 0}, "what": "one periodic stack of amorphous Tm₀.₉Mg₀.₁O₁.₄₅ and 4H-SiC(0001), with two interfaces", "formula": "Mg4Tm34C120H24O67Si120", "method": "Quenched from the melt with the learned potential PET-MAD, and partly relaxed in r²SCAN (our DFT code) with the channel's inner planes held. The barriers use this stack's line-up, HSE06 edges for the channel, and dielectric-dependent PBE0 edges for the vibrating glass. The channel is two mirrored halves, whose backs are capped with hydrogen and face each other across a gap.", "check_against_measurements": {"summary": "Barriers for holes were compared with 18 photoemission values from three groups, mostly of simple oxides on GaN. A change of insulator within one group's values was 0.63 eV off, against 1.03 eV for predicting no change, but among the metal oxides alone it was hardly better than predicting no change. Barriers for electrons failed the same check (1.6 eV off, no better than no change), and oxynitrides, the interface's own dipole and the other properties are unchecked.", "properties": {"barrier for holes": {"bar": "missed, with an error in a change of 0.63 eV, where 0.5 was allowed and predicting no change gives 1.03", "least_change_taken_as_resolved": "0.65 eV"}}, "failed": {"barrier for electrons": "an error in a change of 1.63 eV, against a bar of 0.50 and 1.60 for predicting no change"}}, "known_limit": "Against 12 measured cases on GaN and SiC, ten of this method's conduction edges were within about 0.8 eV, as often high as low. MgO's was about 3 eV too low, and that of an oxide of Al and Ti 1.5 eV too high. So a change in the barrier for electrons between insulators was no better than predicting none. Where our DFT code holds a lanthanide's 4f shell in the core, it uses pslibrary's PAW files with an added f projector. That projector was set by agreement with VASP, so a repeat in VASP isn't wholly independent.", "caveats": ["The learned potential treated Tm as Lu. DFT has Tm with its 4f shell in the core, so the edges leave out any 4f levels.", "By our own rule, a cell is partly crystallised if its cations' strongest Bragg peak is over half a perfect crystal's. Glassy ones have 0.15 to 0.4 of it, and some lie between.", "The hybrid's gaps of these glasses can miss those of real films by about 2 eV either way. Silica's is 9.9 eV against a measured 8.9 (Afanas'ev and Stesmans, 2000), and MgO's barriers on GaN are 2.3 eV for holes and 0.1 for electrons, against a measured 1.2 and 2.8 (Supardan and colleagues, 2019)."], "quench_ps": 13.8, "partly_crystallised": false, "strongest_bragg_peak_of_the_cations": 0.352, "barriers_ev": {"electrons": -0.295, "holes": 2.914}, "r2scan_gap_at_one_k_point_ev": 2.111, "largest_force_left_ev_angstrom": 0.398, "structure_from_learned_potential": {"lattice_angstrom": [[9.228, 5.328, 0.0], [-9.228, 5.328, 0.0], [0.0, 0.0, 44.334]], "sites_fractional": [["Si", 0.996, 0.5046, 0.6165], ["Si", 0.1637, 0.8332, 0.6196], ["Si", 0.0018, 0.0017, 0.617], ["Si", 0.1658, 0.3345, 0.6179], ["Si", 0.3262, 0.664, 0.6179], ["Si", 0.334, 0.1698, 0.6199], ["Si", 0.4987, 0.502, 0.6191], ["Si", 0.661, 0.8323, 0.6169], ["Si", 0.4945, 0.9957, 0.6181], ["Si", 0.6647, 0.3307, 0.6201], ["Si", 0.8306, 0.6703, 0.618], ["Si", 0.8371, 0.1695, 0.6178], ["C", 0.1643, 0.669, 0.6033], ["C", 0.3306, 0.0015, 0.6051], ["C", 0.1682, 0.1688, 0.604], ["C", 0.3324, 0.4999, 0.6041], ["C", 0.4948, 0.8313, 0.6034], ["C", 0.5001, 0.3347, 0.6053], ["C", 0.6633, 0.6669, 0.6037], ["C", 0.8322, 1.0, 0.6041], ["C", 0.6655, 0.165, 0.605], ["C", 0.8267, 0.4996, 0.6041], ["C", 0.9996, 0.8341, 0.6037], ["C", 0.0003, 0.3368, 0.6036], ["Si", 0.1665, 0.6675, 0.5612], ["Si", 0.3325, 0.0003, 0.5619], ["Si", 0.1675, 0.1671, 0.5614], ["Si", 0.3333, 0.4999, 0.5615], ["Si", 0.4989, 0.8329, 0.5611], ["Si", 0.5001, 0.3336, 0.562], ["Si", 0.6658, 0.6663, 0.5613], ["Si", 0.833, 0.9999, 0.5613], ["Si", 0.6664, 0.1666, 0.5618], ["Si", 0.8314, 0.4996, 0.5615], ["Si", 0.0002, 0.8333, 0.5614], ["Si", 0.0002, 0.334, 0.5612], ["C", 0.1667, 0.5, 0.5473], ["C", 0.3333, 0.8333, 0.5473], ["C", 0.1667, 1.0, 0.5473], ["C", 0.3333, 0.3333, 0.5473], ["C", 0.5, 0.6667, 0.5473], ["C", 0.5, 0.1667, 0.5473], ["C", 0.6667, 0.5, 0.5473], ["C", 0.8333, 0.8333, 0.5473], ["C", 0.6667, 1.0, 0.5473], ["C", 0.8333, 0.3333, 0.5473], ["C", 0.0, 0.6667, 0.5473], ["C", 0.0, 0.1667, 0.5473], ["Si", 0.1667, 0.5, 0.5045], ["Si", 0.3333, 0.8333, 0.5045], ["Si", 0.1667, 1.0, 0.5045], ["Si", 0.3333, 0.3333, 0.5045], ["Si", 0.5, 0.6667, 0.5045], ["Si", 0.5, 0.1667, 0.5045], ["Si", 0.6667, 0.5, 0.5045], ["Si", 0.8333, 0.8333, 0.5045], ["Si", 0.6667, 1.0, 0.5045], ["Si", 0.8333, 0.3333, 0.5045], ["Si", 0.0, 0.6667, 0.5045], ["Si", 0.0, 0.1667, 0.5045], ["C", 0.1667, 0.6667, 0.4903], ["C", 0.3333, 0.0, 0.4903], ["C", 0.1667, 0.1667, 0.4903], ["C", 0.3333, 0.5, 0.4903], ["C", 0.5, 0.8333, 0.4903], ["C", 0.5, 0.3333, 0.4903], ["C", 0.6667, 0.6667, 0.4903], ["C", 0.8333, 0.0, 0.4903], ["C", 0.6667, 0.1667, 0.4903], ["C", 0.8333, 0.5, 0.4903], ["C", 0.0, 0.8333, 0.4903], ["C", 0.0, 0.3333, 0.4903], ["Si", 0.1667, 0.6667, 0.4477], ["Si", 0.3333, 0.0, 0.4477], ["Si", 0.1667, 0.1667, 0.4477], ["Si", 0.3333, 0.5, 0.4477], ["Si", 0.5, 0.8333, 0.4477], ["Si", 0.5, 0.3333, 0.4477], ["Si", 0.6667, 0.6667, 0.4477], ["Si", 0.8333, 0.0, 0.4477], ["Si", 0.6667, 0.1667, 0.4477], ["Si", 0.8333, 0.5, 0.4477], ["Si", 0.0, 0.8333, 0.4477], ["Si", 0.0, 0.3333, 0.4477], ["C", 1.0, 0.5, 0.4337], ["C", 0.1667, 0.8333, 0.4337], ["C", 0.0, 0.0, 0.4337], ["C", 0.1667, 0.3333, 0.4337], ["C", 0.3333, 0.6667, 0.4337], ["C", 0.3333, 0.1667, 0.4337], ["C", 0.5, 0.5, 0.4337], ["C", 0.6667, 0.8333, 0.4337], ["C", 0.5, 1.0, 0.4337], ["C", 0.6667, 0.3333, 0.4337], ["C", 0.8333, 0.6667, 0.4337], ["C", 0.8333, 0.1667, 0.4337], ["Si", 1.0, 0.5, 0.391], ["Si", 0.1667, 0.8333, 0.391], ["Si", 0.0, 0.0, 0.391], ["Si", 0.1667, 0.3333, 0.391], ["Si", 0.3333, 0.6667, 0.391], ["Si", 0.3333, 0.1667, 0.391], ["Si", 0.5, 0.5, 0.391], ["Si", 0.6667, 0.8333, 0.391], ["Si", 0.5, 1.0, 0.391], ["Si", 0.6667, 0.3333, 0.391], ["Si", 0.8333, 0.6667, 0.391], ["Si", 0.8333, 0.1667, 0.391], ["C", 0.1667, 0.6667, 0.3767], ["C", 0.3333, 0.0, 0.3767], ["C", 0.1667, 0.1667, 0.3767], ["C", 0.3333, 0.5, 0.3767], ["C", 0.5, 0.8333, 0.3767], ["C", 0.5, 0.3333, 0.3767], ["C", 0.6667, 0.6667, 0.3767], ["C", 0.8333, 0.0, 0.3767], ["C", 0.6667, 0.1667, 0.3767], ["C", 0.8333, 0.5, 0.3767], ["C", 0.0, 0.8333, 0.3767], ["C", 0.0, 0.3333, 0.3767], ["H", 0.1667, 0.6667, 0.3526], ["H", 0.3333, 0.0, 0.3526], ["H", 0.1667, 0.1667, 0.3526], ["H", 0.3333, 0.5, 0.3526], ["H", 0.5, 0.8333, 0.3526], ["H", 0.5, 0.3333, 0.3526], ["H", 0.6667, 0.6667, 0.3526], ["H", 0.8333, 0.0, 0.3526], ["H", 0.6667, 0.1667, 0.3526], ["H", 0.8333, 0.5, 0.3526], ["H", 0.0, 0.8333, 0.3526], ["H", 0.0, 0.3333, 0.3526], ["Si", 0.0074, 0.5015, 0.9998], ["Si", 0.165, 0.8343, 0.9992], ["Si", 0.003, 0.0075, 0.9991], ["Si", 0.1759, 0.3431, 0.9997], ["Si", 0.3371, 0.6793, 0.0009], ["Si", 0.3339, 0.1649, 0.0], ["Si", 0.5036, 0.5083, 0.0005], ["Si", 0.668, 0.8358, 0.9999], ["Si", 0.5043, 0.0068, 0.0016], ["Si", 0.6732, 0.3418, 0.9984], ["Si", 0.8383, 0.6762, 0.9984], ["Si", 0.8387, 0.1725, 0.9993], ["C", 0.1667, 0.67, 0.0145], ["C", 0.3333, 0.0003, 0.0146], ["C", 0.171, 0.1725, 0.0134], ["C", 0.3383, 0.5091, 0.0145], ["C", 0.5053, 0.8405, 0.0153], ["C", 0.5025, 0.3367, 0.0128], ["C", 0.6714, 0.671, 0.0141], ["C", 0.8352, 0.0043, 0.0137], ["C", 0.6729, 0.1757, 0.0137], ["C", 0.8393, 0.5072, 0.0125], ["C", 0.0017, 0.8395, 0.0137], ["C", 0.0052, 0.3358, 0.0142], ["Si", 0.1663, 0.6672, 0.0568], ["Si", 0.3327, 0.9996, 0.0569], ["Si", 0.1672, 0.1675, 0.0564], ["Si", 0.334, 0.5015, 0.0568], ["Si", 0.501, 0.8344, 0.0572], ["Si", 0.5005, 0.3336, 0.0562], ["Si", 0.6678, 0.6676, 0.0567], ["Si", 0.8335, 0.0007, 0.0564], ["Si", 0.6681, 0.1687, 0.0566], ["Si", 0.8344, 0.5014, 0.056], ["Si", 1.0, 0.8342, 0.0564], ["Si", 0.0009, 0.3335, 0.0567], ["C", 0.1667, 0.5, 0.0709], ["C", 0.3333, 0.8333, 0.0709], ["C", 0.1667, 1.0, 0.0709], ["C", 0.3333, 0.3333, 0.0709], ["C", 0.5, 0.6667, 0.0709], ["C", 0.5, 0.1667, 0.0709], ["C", 0.6667, 0.5, 0.0709], ["C", 0.8333, 0.8333, 0.0709], ["C", 0.6667, 1.0, 0.0709], ["C", 0.8333, 0.3333, 0.0709], ["C", 0.0, 0.6667, 0.0709], ["C", 0.0, 0.1667, 0.0709], ["Si", 0.1667, 0.5, 0.1136], ["Si", 0.3333, 0.8333, 0.1136], ["Si", 0.1667, 1.0, 0.1136], ["Si", 0.3333, 0.3333, 0.1136], ["Si", 0.5, 0.6667, 0.1136], ["Si", 0.5, 0.1667, 0.1136], ["Si", 0.6667, 0.5, 0.1136], ["Si", 0.8333, 0.8333, 0.1136], ["Si", 0.6667, 1.0, 0.1136], ["Si", 0.8333, 0.3333, 0.1136], ["Si", 0.0, 0.6667, 0.1136], ["Si", 0.0, 0.1667, 0.1136], ["C", 0.1667, 0.6667, 0.1278], ["C", 0.3333, 0.0, 0.1278], ["C", 0.1667, 0.1667, 0.1278], ["C", 0.3333, 0.5, 0.1278], ["C", 0.5, 0.8333, 0.1278], ["C", 0.5, 0.3333, 0.1278], ["C", 0.6667, 0.6667, 0.1278], ["C", 0.8333, 0.0, 0.1278], ["C", 0.6667, 0.1667, 0.1278], ["C", 0.8333, 0.5, 0.1278], ["C", 0.0, 0.8333, 0.1278], ["C", 0.0, 0.3333, 0.1278], ["Si", 0.1667, 0.6667, 0.1704], ["Si", 0.3333, 0.0, 0.1704], ["Si", 0.1667, 0.1667, 0.1704], ["Si", 0.3333, 0.5, 0.1704], ["Si", 0.5, 0.8333, 0.1704], ["Si", 0.5, 0.3333, 0.1704], ["Si", 0.6667, 0.6667, 0.1704], ["Si", 0.8333, 0.0, 0.1704], ["Si", 0.6667, 0.1667, 0.1704], ["Si", 0.8333, 0.5, 0.1704], ["Si", 0.0, 0.8333, 0.1704], ["Si", 0.0, 0.3333, 0.1704], ["C", 1.0, 0.5, 0.1845], ["C", 0.1667, 0.8333, 0.1845], ["C", 0.0, 0.0, 0.1845], ["C", 0.1667, 0.3333, 0.1845], ["C", 0.3333, 0.6667, 0.1845], ["C", 0.3333, 0.1667, 0.1845], ["C", 0.5, 0.5, 0.1845], ["C", 0.6667, 0.8333, 0.1845], ["C", 0.5, 1.0, 0.1845], ["C", 0.6667, 0.3333, 0.1845], ["C", 0.8333, 0.6667, 0.1845], ["C", 0.8333, 0.1667, 0.1845], ["Si", 1.0, 0.5, 0.2272], ["Si", 0.1667, 0.8333, 0.2272], ["Si", 0.0, 0.0, 0.2272], ["Si", 0.1667, 0.3333, 0.2272], ["Si", 0.3333, 0.6667, 0.2272], ["Si", 0.3333, 0.1667, 0.2272], ["Si", 0.5, 0.5, 0.2272], ["Si", 0.6667, 0.8333, 0.2272], ["Si", 0.5, 1.0, 0.2272], ["Si", 0.6667, 0.3333, 0.2272], ["Si", 0.8333, 0.6667, 0.2272], ["Si", 0.8333, 0.1667, 0.2272], ["C", 0.1667, 0.6667, 0.2414], ["C", 0.3333, 0.0, 0.2414], ["C", 0.1667, 0.1667, 0.2414], ["C", 0.3333, 0.5, 0.2414], ["C", 0.5, 0.8333, 0.2414], ["C", 0.5, 0.3333, 0.2414], ["C", 0.6667, 0.6667, 0.2414], ["C", 0.8333, 0.0, 0.2414], ["C", 0.6667, 0.1667, 0.2414], ["C", 0.8333, 0.5, 0.2414], ["C", 0.0, 0.8333, 0.2414], ["C", 0.0, 0.3333, 0.2414], ["H", 0.1667, 0.6667, 0.2655], ["H", 0.3333, 0.0, 0.2655], ["H", 0.1667, 0.1667, 0.2655], ["H", 0.3333, 0.5, 0.2655], ["H", 0.5, 0.8333, 0.2655], ["H", 0.5, 0.3333, 0.2655], ["H", 0.6667, 0.6667, 0.2655], ["H", 0.8333, 0.0, 0.2655], ["H", 0.6667, 0.1667, 0.2655], ["H", 0.8333, 0.5, 0.2655], ["H", 0.0, 0.8333, 0.2655], ["H", 0.0, 0.3333, 0.2655], ["O", 0.0092, 0.0094, 0.654], ["O", 0.3177, 0.8585, 0.8487], ["O", 0.2011, 0.8936, 0.7212], ["Tm", 0.4756, 0.6801, 0.684], ["O", 0.8371, 0.2567, 0.7136], ["O", 0.1865, 0.5089, 0.8392], ["Mg", 0.5332, 0.9213, 0.7394], ["O", 0.4767, 0.2148, 0.8987], ["O", 0.4705, 0.6748, 0.8927], ["Tm", 0.9398, 0.877, 0.9273], ["Tm", 0.7067, 0.1631, 0.8057], ["Tm", 0.6818, 0.6054, 0.7436], ["O", 0.1763, 0.0254, 0.8425], ["O", 0.0111, 0.4869, 0.9626], ["Tm", 0.2766, 0.3974, 0.7472], ["O", 0.335, 0.2437, 0.7213], ["O", 0.8727, 0.3029, 0.7757], ["O", 0.1593, 0.3295, 0.655], ["O", 0.4831, 0.5515, 0.7221], ["Tm", 0.0169, 0.3804, 0.6825], ["O", 0.1207, 0.3189, 0.7159], ["O", 0.6506, 0.8256, 0.654], ["O", 0.6809, 0.3624, 0.9607], ["O", 0.2032, 0.5406, 0.7734], ["O", 0.1514, 0.9668, 0.9043], ["Tm", 0.6699, 0.9922, 0.9375], ["Tm", 0.0505, 0.3575, 0.8054], ["O", 0.6657, 0.9972, 0.7737], ["Tm", 0.6689, 0.2768, 0.8736], ["O", 0.8187, 0.9815, 0.9039], ["O", 0.365, 0.3424, 0.8452], ["O", 0.6977, 0.9473, 0.7109], ["O", 0.6442, 0.0861, 0.8527], ["O", 0.4998, 0.5076, 0.6568], ["Tm", 0.7008, 0.8373, 0.8029], ["O", 0.1771, 0.9947, 0.7785], ["Tm", 0.3627, 0.0891, 0.7461], ["Tm", 0.4829, 0.3345, 0.9387], ["Tm", 0.162, 0.172, 0.686], ["Tm", 0.0096, 0.8666, 0.7436], ["O", 0.3479, 0.376, 0.9105], ["O", 0.8522, 0.3476, 0.9033], ["O", 0.9871, 0.5156, 0.6527], ["O", 0.5106, 0.0181, 0.9651], ["O", 0.8525, 0.1808, 0.6548], ["O", 0.3372, 0.1532, 0.9626], ["O", 0.003, 0.0157, 0.9625], ["Tm", 0.2018, 0.7024, 0.742], ["O", 0.992, 0.0233, 0.715], ["O", 0.5001, 0.0659, 0.7164], ["Tm", 0.0304, 0.3166, 0.9306], ["O", 0.8481, 0.7249, 0.712], ["O", 0.5035, 0.5153, 0.9635], ["O", 0.9676, 0.6658, 0.8964], ["Tm", 0.8337, 0.873, 0.6823], ["Tm", 0.8804, 0.5306, 0.9361], ["Mg", 0.3256, 0.8985, 0.6851], ["Tm", 0.8751, 0.131, 0.8663], ["O", 0.8679, 0.8253, 0.8277], ["O", 0.8767, 0.0943, 0.8191], ["O", 0.655, 0.3135, 0.6577], ["Tm", 0.2903, 0.6988, 0.8128], ["O", 0.4851, 0.9826, 0.655], ["Tm", 0.514, 0.3858, 0.8127], ["O", 0.4937, 0.9568, 0.9093], ["Tm", 0.8579, 0.6327, 0.8147], ["O", 0.8461, 0.6868, 0.9604], ["O", 0.3163, 0.6552, 0.6545], ["O", 0.0874, 0.2414, 0.8823], ["O", 0.339, 0.1832, 0.6575], ["O", 0.1904, 0.3622, 0.9629], ["Tm", 0.3176, 0.9964, 0.8135], ["O", 0.6309, 0.5961, 0.791], ["O", 0.8892, 0.3286, 0.8423], ["O", 0.8425, 0.1762, 0.9619], ["Tm", 0.5177, 0.3583, 0.6873], ["O", 0.1592, 0.827, 0.6566], ["Tm", 0.3743, 0.5773, 0.9354], ["Tm", 0.6668, 0.1177, 0.6833], ["O", 0.3776, 0.7647, 0.7144], ["O", 0.9073, 0.6366, 0.7667], ["Tm", 0.8527, 0.4295, 0.741], ["Tm", 0.4992, 0.8621, 0.8695], ["Tm", 0.8706, 0.1005, 0.7423], ["O", 0.8352, 0.688, 0.6545], ["O", 0.3406, 0.7026, 0.965], ["Tm", 0.0395, 0.0357, 0.8074], ["O", 0.0531, 0.6742, 0.8339], ["O", 0.1698, 0.5127, 0.9052], ["O", 0.8761, 0.9218, 0.7696], ["O", 0.3411, 0.8634, 0.7769], ["Mg", 0.1092, 0.8356, 0.8671], ["Tm", 0.0261, 0.5188, 0.8705], ["Tm", 0.3142, 0.4798, 0.872], ["O", 0.0279, 0.5627, 0.712], ["Mg", 0.9817, 0.668, 0.6782], ["O", 0.6626, 0.8286, 0.9632], ["Tm", 0.3314, 0.9726, 0.9344], ["Tm", 0.2574, 0.177, 0.8816], ["O", 0.4974, 0.1861, 0.7937], ["O", 0.1456, 0.2495, 0.7831], ["O", 0.158, 0.8325, 0.9625], ["O", 0.6931, 0.4272, 0.8376], ["O", 0.501, 0.7593, 0.8258], ["O", 0.6545, 0.4104, 0.7278]]}, "structure_after_r2scan": {"lattice_angstrom": [[9.228, 5.328, 0.0], [-9.228, 5.328, 0.0], [0.0, 0.0, 44.334]], "sites_fractional": [["Si", 0.9967, 0.4991, 0.6164], ["Si", 0.1592, 0.8279, 0.6194], ["Si", 0.9983, 0.9979, 0.6165], ["Si", 0.1637, 0.33, 0.618], ["Si", 0.3283, 0.6653, 0.6186], ["Si", 0.3326, 0.1669, 0.6192], ["Si", 0.4979, 0.4978, 0.6187], ["Si", 0.6609, 0.8319, 0.6171], ["Si", 0.4921, 0.9953, 0.6184], ["Si", 0.6652, 0.3306, 0.6199], ["Si", 0.8299, 0.6652, 0.6169], ["Si", 0.8317, 0.1648, 0.6171], ["C", 0.1643, 0.6658, 0.6036], ["C", 0.3274, 0.9977, 0.6051], ["C", 0.166, 0.1653, 0.604], ["C", 0.331, 0.4986, 0.605], ["C", 0.4954, 0.8313, 0.6037], ["C", 0.4992, 0.3322, 0.6048], ["C", 0.6623, 0.6653, 0.604], ["C", 0.8303, 0.9974, 0.6037], ["C", 0.6625, 0.1632, 0.6048], ["C", 0.8288, 0.4974, 0.6037], ["C", 0.9974, 0.8314, 0.6033], ["C", 0.9983, 0.3318, 0.6035], ["Si", 0.1666, 0.667, 0.5614], ["Si", 0.3319, 0.9995, 0.562], ["Si", 0.167, 0.1665, 0.5614], ["Si", 0.3329, 0.4998, 0.5618], ["Si", 0.499, 0.8329, 0.5613], ["Si", 0.5, 0.3331, 0.5619], ["Si", 0.6656, 0.6662, 0.5613], ["Si", 0.8326, 0.9993, 0.5611], ["Si", 0.6656, 0.1661, 0.5618], ["Si", 0.832, 0.4991, 0.5613], ["Si", 0.0001, 0.833, 0.5612], ["Si", 0.9999, 0.3331, 0.5611], ["C", 0.1667, 0.5, 0.5473], ["C", 0.3333, 0.8333, 0.5473], ["C", 0.1667, 1.0, 0.5473], ["C", 0.3333, 0.3333, 0.5473], ["C", 0.5, 0.6667, 0.5473], ["C", 0.5, 0.1667, 0.5473], ["C", 0.6667, 0.5, 0.5473], ["C", 0.8333, 0.8333, 0.5473], ["C", 0.6667, 1.0, 0.5473], ["C", 0.8333, 0.3333, 0.5473], ["C", 0.0, 0.6667, 0.5473], ["C", 0.0, 0.1667, 0.5473], ["Si", 0.1667, 0.5, 0.5045], ["Si", 0.3333, 0.8333, 0.5045], ["Si", 0.1667, 1.0, 0.5045], ["Si", 0.3333, 0.3333, 0.5045], ["Si", 0.5, 0.6667, 0.5045], ["Si", 0.5, 0.1667, 0.5045], ["Si", 0.6667, 0.5, 0.5045], ["Si", 0.8333, 0.8333, 0.5045], ["Si", 0.6667, 1.0, 0.5045], ["Si", 0.8333, 0.3333, 0.5045], ["Si", 0.0, 0.6667, 0.5045], ["Si", 0.0, 0.1667, 0.5045], ["C", 0.1667, 0.6667, 0.4903], ["C", 0.3333, 0.0, 0.4903], ["C", 0.1667, 0.1667, 0.4903], ["C", 0.3333, 0.5, 0.4903], ["C", 0.5, 0.8333, 0.4903], ["C", 0.5, 0.3333, 0.4903], ["C", 0.6667, 0.6667, 0.4903], ["C", 0.8333, 0.0, 0.4903], ["C", 0.6667, 0.1667, 0.4903], ["C", 0.8333, 0.5, 0.4903], ["C", 0.0, 0.8333, 0.4903], ["C", 0.0, 0.3333, 0.4903], ["Si", 0.1667, 0.6667, 0.4477], ["Si", 0.3333, 0.0, 0.4477], ["Si", 0.1667, 0.1667, 0.4477], ["Si", 0.3333, 0.5, 0.4477], ["Si", 0.5, 0.8333, 0.4477], ["Si", 0.5, 0.3333, 0.4477], ["Si", 0.6667, 0.6667, 0.4477], ["Si", 0.8333, 0.0, 0.4477], ["Si", 0.6667, 0.1667, 0.4477], ["Si", 0.8333, 0.5, 0.4477], ["Si", 0.0, 0.8333, 0.4477], ["Si", 0.0, 0.3333, 0.4477], ["C", 1.0, 0.5, 0.4337], ["C", 0.1667, 0.8333, 0.4337], ["C", 0.0, 0.0, 0.4337], ["C", 0.1667, 0.3333, 0.4337], ["C", 0.3333, 0.6667, 0.4337], ["C", 0.3333, 0.1667, 0.4337], ["C", 0.5, 0.5, 0.4337], ["C", 0.6667, 0.8333, 0.4337], ["C", 0.5, 1.0, 0.4337], ["C", 0.6667, 0.3333, 0.4337], ["C", 0.8333, 0.6667, 0.4337], ["C", 0.8333, 0.1667, 0.4337], ["Si", 1.0, 0.5, 0.391], ["Si", 0.1667, 0.8333, 0.391], ["Si", 0.0, 0.0, 0.391], ["Si", 0.1667, 0.3333, 0.391], ["Si", 0.3333, 0.6667, 0.391], ["Si", 0.3333, 0.1667, 0.391], ["Si", 0.5, 0.5, 0.391], ["Si", 0.6667, 0.8333, 0.391], ["Si", 0.5, 1.0, 0.391], ["Si", 0.6667, 0.3333, 0.391], ["Si", 0.8333, 0.6667, 0.391], ["Si", 0.8333, 0.1667, 0.391], ["C", 0.1667, 0.6667, 0.3767], ["C", 0.3333, 0.0, 0.3767], ["C", 0.1667, 0.1667, 0.3767], ["C", 0.3333, 0.5, 0.3767], ["C", 0.5, 0.8333, 0.3767], ["C", 0.5, 0.3333, 0.3767], ["C", 0.6667, 0.6667, 0.3767], ["C", 0.8333, 0.0, 0.3767], ["C", 0.6667, 0.1667, 0.3767], ["C", 0.8333, 0.5, 0.3767], ["C", 0.0, 0.8333, 0.3767], ["C", 0.0, 0.3333, 0.3767], ["H", 0.1667, 0.6667, 0.3526], ["H", 0.3333, 0.0, 0.3526], ["H", 0.1667, 0.1667, 0.3526], ["H", 0.3333, 0.5, 0.3526], ["H", 0.5, 0.8333, 0.3526], ["H", 0.5, 0.3333, 0.3526], ["H", 0.6667, 0.6667, 0.3526], ["H", 0.8333, 0.0, 0.3526], ["H", 0.6667, 0.1667, 0.3526], ["H", 0.8333, 0.5, 0.3526], ["H", 0.0, 0.8333, 0.3526], ["H", 0.0, 0.3333, 0.3526], ["Si", 0.0075, 0.5023, 0.0007], ["Si", 0.1642, 0.8344, 0.9994], ["Si", 0.0028, 0.0068, 0.9992], ["Si", 0.1697, 0.3372, 0.0016], ["Si", 0.3366, 0.6804, 0.0008], ["Si", 0.3336, 0.1623, 0.0006], ["Si", 0.4978, 0.5051, 0.9997], ["Si", 0.6694, 0.833, 0.0001], ["Si", 0.506, 0.0037, 0.0015], ["Si", 0.6685, 0.337, 0.9991], ["Si", 0.8349, 0.6651, 0.9986], ["Si", 0.8395, 0.1721, 0.9998], ["C", 0.1674, 0.6718, 0.0148], ["C", 0.3344, 0.9981, 0.0144], ["C", 0.1702, 0.1689, 0.0141], ["C", 0.3345, 0.5076, 0.0142], ["C", 0.506, 0.8381, 0.0152], ["C", 0.4998, 0.3354, 0.0129], ["C", 0.6689, 0.6657, 0.0134], ["C", 0.8357, 0.0031, 0.0138], ["C", 0.6716, 0.1727, 0.0138], ["C", 0.8365, 0.5011, 0.0134], ["C", 0.9986, 0.836, 0.013], ["C", 0.0029, 0.3348, 0.0151], ["Si", 0.1666, 0.6677, 0.0569], ["Si", 0.333, 0.9989, 0.0569], ["Si", 0.167, 0.1666, 0.0568], ["Si", 0.3336, 0.5017, 0.0568], ["Si", 0.5011, 0.834, 0.0571], ["Si", 0.4999, 0.3337, 0.0563], ["Si", 0.6672, 0.6663, 0.0564], ["Si", 0.8337, 0.0006, 0.0565], ["Si", 0.6681, 0.1681, 0.0566], ["Si", 0.8337, 0.5, 0.0564], ["Si", 0.9992, 0.8335, 0.0562], ["Si", 0.0, 0.3332, 0.0571], ["C", 0.1667, 0.5, 0.0709], ["C", 0.3333, 0.8333, 0.0709], ["C", 0.1667, 1.0, 0.0709], ["C", 0.3333, 0.3333, 0.0709], ["C", 0.5, 0.6667, 0.0709], ["C", 0.5, 0.1667, 0.0709], ["C", 0.6667, 0.5, 0.0709], ["C", 0.8333, 0.8333, 0.0709], ["C", 0.6667, 1.0, 0.0709], ["C", 0.8333, 0.3333, 0.0709], ["C", 0.0, 0.6667, 0.0709], ["C", 0.0, 0.1667, 0.0709], ["Si", 0.1667, 0.5, 0.1136], ["Si", 0.3333, 0.8333, 0.1136], ["Si", 0.1667, 1.0, 0.1136], ["Si", 0.3333, 0.3333, 0.1136], ["Si", 0.5, 0.6667, 0.1136], ["Si", 0.5, 0.1667, 0.1136], ["Si", 0.6667, 0.5, 0.1136], ["Si", 0.8333, 0.8333, 0.1136], ["Si", 0.6667, 1.0, 0.1136], ["Si", 0.8333, 0.3333, 0.1136], ["Si", 0.0, 0.6667, 0.1136], ["Si", 0.0, 0.1667, 0.1136], ["C", 0.1667, 0.6667, 0.1278], ["C", 0.3333, 0.0, 0.1278], ["C", 0.1667, 0.1667, 0.1278], ["C", 0.3333, 0.5, 0.1278], ["C", 0.5, 0.8333, 0.1278], ["C", 0.5, 0.3333, 0.1278], ["C", 0.6667, 0.6667, 0.1278], ["C", 0.8333, 0.0, 0.1278], ["C", 0.6667, 0.1667, 0.1278], ["C", 0.8333, 0.5, 0.1278], ["C", 0.0, 0.8333, 0.1278], ["C", 0.0, 0.3333, 0.1278], ["Si", 0.1667, 0.6667, 0.1704], ["Si", 0.3333, 0.0, 0.1704], ["Si", 0.1667, 0.1667, 0.1704], ["Si", 0.3333, 0.5, 0.1704], ["Si", 0.5, 0.8333, 0.1704], ["Si", 0.5, 0.3333, 0.1704], ["Si", 0.6667, 0.6667, 0.1704], ["Si", 0.8333, 0.0, 0.1704], ["Si", 0.6667, 0.1667, 0.1704], ["Si", 0.8333, 0.5, 0.1704], ["Si", 0.0, 0.8333, 0.1704], ["Si", 0.0, 0.3333, 0.1704], ["C", 1.0, 0.5, 0.1845], ["C", 0.1667, 0.8333, 0.1845], ["C", 0.0, 0.0, 0.1845], ["C", 0.1667, 0.3333, 0.1845], ["C", 0.3333, 0.6667, 0.1845], ["C", 0.3333, 0.1667, 0.1845], ["C", 0.5, 0.5, 0.1845], ["C", 0.6667, 0.8333, 0.1845], ["C", 0.5, 1.0, 0.1845], ["C", 0.6667, 0.3333, 0.1845], ["C", 0.8333, 0.6667, 0.1845], ["C", 0.8333, 0.1667, 0.1845], ["Si", 1.0, 0.5, 0.2272], ["Si", 0.1667, 0.8333, 0.2272], ["Si", 0.0, 0.0, 0.2272], ["Si", 0.1667, 0.3333, 0.2272], ["Si", 0.3333, 0.6667, 0.2272], ["Si", 0.3333, 0.1667, 0.2272], ["Si", 0.5, 0.5, 0.2272], ["Si", 0.6667, 0.8333, 0.2272], ["Si", 0.5, 1.0, 0.2272], ["Si", 0.6667, 0.3333, 0.2272], ["Si", 0.8333, 0.6667, 0.2272], ["Si", 0.8333, 0.1667, 0.2272], ["C", 0.1667, 0.6667, 0.2414], ["C", 0.3333, 0.0, 0.2414], ["C", 0.1667, 0.1667, 0.2414], ["C", 0.3333, 0.5, 0.2414], ["C", 0.5, 0.8333, 0.2414], ["C", 0.5, 0.3333, 0.2414], ["C", 0.6667, 0.6667, 0.2414], ["C", 0.8333, 0.0, 0.2414], ["C", 0.6667, 0.1667, 0.2414], ["C", 0.8333, 0.5, 0.2414], ["C", 0.0, 0.8333, 0.2414], ["C", 0.0, 0.3333, 0.2414], ["H", 0.1667, 0.6667, 0.2655], ["H", 0.3333, 0.0, 0.2655], ["H", 0.1667, 0.1667, 0.2655], ["H", 0.3333, 0.5, 0.2655], ["H", 0.5, 0.8333, 0.2655], ["H", 0.5, 0.3333, 0.2655], ["H", 0.6667, 0.6667, 0.2655], ["H", 0.8333, 0.0, 0.2655], ["H", 0.6667, 0.1667, 0.2655], ["H", 0.8333, 0.5, 0.2655], ["H", 0.0, 0.8333, 0.2655], ["H", 0.0, 0.3333, 0.2655], ["O", 0.9981, 0.9974, 0.6537], ["O", 0.3044, 0.8043, 0.8495], ["O", 0.1986, 0.8441, 0.7204], ["Tm", 0.4793, 0.656, 0.6851], ["O", 0.8229, 0.1951, 0.7138], ["O", 0.1687, 0.4546, 0.8401], ["Mg", 0.506, 0.8585, 0.7438], ["O", 0.453, 0.1765, 0.903], ["O", 0.4265, 0.6247, 0.8968], ["Tm", 0.9798, 0.8464, 0.9345], ["Tm", 0.6997, 0.1374, 0.8056], ["Tm", 0.6835, 0.5713, 0.7443], ["O", 0.1798, 0.976, 0.8406], ["O", 0.0223, 0.5003, 0.9643], ["Tm", 0.2796, 0.3614, 0.7461], ["O", 0.3264, 0.2042, 0.72], ["O", 0.8731, 0.2475, 0.7743], ["O", 0.1557, 0.3182, 0.6551], ["O", 0.4859, 0.5107, 0.7203], ["Tm", 0.9982, 0.3437, 0.6818], ["O", 0.1243, 0.2993, 0.715], ["O", 0.655, 0.8333, 0.6552], ["O", 0.6661, 0.3472, 0.9614], ["O", 0.1952, 0.4873, 0.7745], ["O", 0.1593, 0.9256, 0.9031], ["Tm", 0.683, 0.9926, 0.938], ["Tm", 0.0501, 0.2979, 0.8052], ["O", 0.6514, 0.9456, 0.7761], ["Tm", 0.6228, 0.1859, 0.8763], ["O", 0.8542, 0.0059, 0.9081], ["O", 0.3939, 0.3149, 0.8507], ["O", 0.6757, 0.8726, 0.7134], ["O", 0.6315, 0.0188, 0.8476], ["O", 0.5, 0.4992, 0.6564], ["Tm", 0.6918, 0.7935, 0.8048], ["O", 0.1709, 0.9383, 0.777], ["Tm", 0.3606, 0.0504, 0.7431], ["Tm", 0.4682, 0.3251, 0.9384], ["Tm", 0.1564, 0.1507, 0.6851], ["Tm", 0.0073, 0.8253, 0.7414], ["O", 0.2823, 0.3011, 0.9134], ["O", 0.8098, 0.2986, 0.901], ["O", 0.9925, 0.4987, 0.6529], ["O", 0.5178, 0.0108, 0.9647], ["O", 0.8365, 0.1648, 0.6541], ["O", 0.3382, 0.1446, 0.9633], ["O", 0.0113, 0.0202, 0.9618], ["Tm", 0.1805, 0.6449, 0.7427], ["O", 0.9875, 0.9883, 0.7157], ["O", 0.5023, 0.0112, 0.719], ["Tm", 0.0364, 0.2189, 0.9291], ["O", 0.8456, 0.6817, 0.7106], ["O", 0.4805, 0.5038, 0.9625], ["O", 0.9647, 0.6218, 0.8967], ["Tm", 0.834, 0.8394, 0.6816], ["Tm", 0.8675, 0.4771, 0.9353], ["Mg", 0.3091, 0.8373, 0.6815], ["Tm", 0.8684, 0.0819, 0.8621], ["O", 0.8607, 0.7768, 0.8286], ["O", 0.8783, 0.0445, 0.8148], ["O", 0.661, 0.3248, 0.6569], ["Tm", 0.278, 0.6397, 0.8137], ["O", 0.4779, 0.9819, 0.6553], ["Tm", 0.4936, 0.3303, 0.8106], ["O", 0.524, 0.9719, 0.9042], ["Tm", 0.8422, 0.5774, 0.8137], ["O", 0.845, 0.6569, 0.9608], ["O", 0.3308, 0.6729, 0.6557], ["O", 0.0901, 0.1895, 0.8687], ["O", 0.337, 0.1793, 0.6567], ["O", 0.1713, 0.3407, 0.9649], ["Tm", 0.315, 0.9395, 0.8107], ["O", 0.6205, 0.5481, 0.7919], ["O", 0.8803, 0.2684, 0.8403], ["O", 0.8503, 0.1757, 0.9622], ["Tm", 0.5154, 0.3419, 0.6865], ["O", 0.1456, 0.8113, 0.6564], ["Tm", 0.3115, 0.5365, 0.9384], ["Tm", 0.6571, 0.0384, 0.6842], ["O", 0.3597, 0.7011, 0.7172], ["O", 0.8987, 0.5851, 0.7664], ["Tm", 0.8331, 0.3702, 0.7405], ["Tm", 0.4822, 0.8109, 0.8702], ["Tm", 0.844, 0.0396, 0.7449], ["O", 0.8322, 0.6724, 0.6535], ["O", 0.3396, 0.7059, 0.9644], ["Tm", 0.0371, 0.9801, 0.8068], ["O", 0.0382, 0.6197, 0.8334], ["O", 0.1232, 0.4305, 0.9051], ["O", 0.8565, 0.8535, 0.769], ["O", 0.3328, 0.8003, 0.7772], ["Mg", 0.1031, 0.7821, 0.8666], ["Tm", 0.9947, 0.4558, 0.87], ["Tm", 0.295, 0.427, 0.8727], ["O", 0.0039, 0.5142, 0.7122], ["Mg", 0.9671, 0.6346, 0.6779], ["O", 0.6715, 0.829, 0.9637], ["Tm", 0.3484, 0.972, 0.9341], ["Tm", 0.2486, 0.1275, 0.8785], ["O", 0.4836, 0.1325, 0.7908], ["O", 0.1801, 0.2135, 0.7863], ["O", 0.1554, 0.8426, 0.9621], ["O", 0.6779, 0.3453, 0.8311], ["O", 0.4875, 0.6963, 0.8295], ["O", 0.6375, 0.3639, 0.7305]]}, "definitions": "The barrier for holes is the channel's valence edge less the insulator's, and that for electrons is the insulator's conduction edge less the channel's. By our own rule, the glass's valence edge passes over one filled level for every 20 anions, which in oxides usually puts it 0.2 to 0.7 eV under the highest, and with nitrogen can put it further. Its conduction edge passes over up to as many empty levels that are spread over fewer than ten atoms.", "run_times": ["r²SCAN and HSE06 on the channel's crystal in our DFT code (8 atoms): 8 s on 16 vCPUs (Intel Xeon).", "melt, quench and vibrations of the glass with PET-MAD, 6 runs (98 atoms): 1,657 to 2,097 s each on 4 vCPUs (AMD EPYC).", "r²SCAN relaxation of the glass in our DFT code, 6 runs (98 atoms): 132 to 425 s each on 16 vCPUs (AMD EPYC, Intel Xeon).", "levels of the glass in our DFT code, once with HSE06 and twice with dielectric-dependent PBE0, 6 runs (98 atoms): 225 to 449 s each on 16 vCPUs (AMD EPYC, Intel Xeon).", "melt and quench of the insulator on the channel with PET-MAD, 10 runs (273 atoms): 746 to 1,688 s each on 16 vCPUs (AMD EPYC, Intel Xeon).", "r²SCAN relaxation of the stack in our DFT code, 10 runs (369 atoms): 211 to 372 s each on 16 vCPUs (AMD EPYC, Intel Xeon)."]}